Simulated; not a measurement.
{"material": "PtTeSe on Mo₀.₇₅W₀.₂₅S₂", "family": "stacked monolayers of transition-metal dichalcogenides", "design": {"first": "Mo0.75W0.25S2", "second": "PtTeSe"}, "what": "The band offsets of one monolayer on another. The barrier for an electron is the second sheet's conduction edge less the first's, and for a hole the first's valence edge less the second's. Where a sheet's two faces are of different elements, the one named last faces the other sheet. A polar sheet's free structure may be given either way up. No sheet's stability was tested. Structures are Cartesian, in Å.", "method": "Each free sheet is relaxed in r²SCAN+rVV10 within its structure type, after a rough relaxation in PBEsol. Its band edges against the vacuum are HSE06's, with r²SCAN's shift by spin–orbit coupling. A slightly strained common cell, relaxed in r²SCAN+rVV10, adds the dipole that joining makes. It stands for a twisted or incommensurate stack, on which the spacing and binding depend. The sheets' mixing of states and screening of each other are left out, as are excitons, and an alloy is one ordered cell. All is in VASP, without spin polarisation.", "check_against_measurements": {"summary": "Five measured barriers for electrons, all between dichalcogenides of Mo, W or Pt, were missed by 0.07 eV on average, and the difference between two that share a sheet by 0.13 eV, against 0.29 for predicting no change. Three are differences of excitons' energies that neglect their binding, so are probably too small (Baranowski 2017, Catanzaro 2023, Zhao 2024), one is converted from a valence offset (Li 2021, with Goryca 2019's gaps), and the only one from tunnelling spectra was missed by 0.26 eV (Zhang 2025). No polar sheet, no sheet of Zr, Hf or Pd, and no gap or binding energy was checked.", "properties": {"barrier for electrons": {"bar": "missed, with only five measured junctions and four independent changes, where it asks for six of each (their error in a change was 0.13 eV, against 0.29 for predicting none)", "least_change_taken_as_resolved": "0.3 eV"}}, "failed": {"barrier for holes": "an error in a change of 1.12 eV, against a bar of 0.35 and 1.07 for predicting no change, mostly through three doubtful measurements among nine"}}, "first": {"name": "Mo0.75W0.25S2", "formula": "Mo3WS8", "structure_type": "trigonal prisms, with the metals ordered in a 2×2 cell", "edges_against_the_facing_vacuum_eV": {"r2SCAN": {"valence": -6.063, "conduction": -4.268}, "HSE06": {"valence": -6.303, "conduction": -4.122}, "HSE06_with_spin_orbit_shift": {"valence": -6.196, "conduction": -4.132}}, "edges_in_this_cell's_zone": ["K", "K"], "gap_eV": 2.064, "least_direct_gap_eV": 2.064, "vacuum_rise_from_far_to_facing_side_eV": 0.0, "before_relaxing": {"symbols": ["S", "Mo", "S", "S", "Mo", "S", "S", "Mo", "S", "S", "W", "S"], "cell": [[6.3142, 0.0, 0.0], [-3.1571, 5.468258, 0.0], [0.0, 0.0, 17.153204]], "positions": [[-0.0, 1.822753, 7.0], [0.0, 0.0, 8.576602], [-0.0, 1.822753, 10.153204], [-1.57855, 4.556881, 7.0], [-1.57855, 2.734129, 8.576602], [-1.57855, 4.556881, 10.153204], [3.1571, 1.822753, 7.0], [3.1571, 0.0, 8.576602], [3.1571, 1.822753, 10.153204], [1.57855, 4.556881, 7.0], [1.57855, 2.734129, 8.576602], [1.57855, 4.556881, 10.153204]]}, "relaxed": {"symbols": ["S", "Mo", "S", "S", "Mo", "S", "S", "Mo", "S", "S", "W", "S"], "cell": [[6.349669, 0.0, 0.0], [-3.174834, 5.498974, 0.0], [0.0, 0.0, 17.115936]], "positions": [[0.002438, 1.834399, 7.001207], [-3.170105, 5.496244, 8.557968], [0.002438, 1.834399, 10.114729], [-1.587417, 4.582479, 7.0], [-1.587417, 2.754948, 8.557968], [-1.587417, 4.582479, 10.115936], [3.172396, 1.834399, 7.001207], [-0.00473, 5.496244, 8.557968], [3.172396, 1.834399, 10.114729], [1.587417, 4.579663, 7.001207], [1.587417, 2.749487, 8.557968], [1.587417, 4.579663, 10.114729]]}}, "second": {"name": "PtTeSe", "formula": "PtTeSe", "structure_type": "octahedra, like CdI₂", "edges_against_the_facing_vacuum_eV": {"r2SCAN": {"valence": -5.848, "conduction": -4.722}, "HSE06": {"valence": -5.997, "conduction": -4.565}, "HSE06_with_spin_orbit_shift": {"valence": -5.727, "conduction": -4.596}}, "edges_in_this_cell's_zone": ["Γ", "0.82 Å⁻¹ from Γ"], "gap_eV": 1.131, "least_direct_gap_eV": 1.656, "vacuum_rise_from_far_to_facing_side_eV": 0.883, "before_relaxing": {"symbols": ["Se", "Pt", "Te"], "cell": [[3.6608, 0.0, 0.0], [-1.8304, 3.170346, 0.0], [0.0, 0.0, 17.188142]], "positions": [[-0.0, 2.113564, 7.0], [0.0, 0.0, 8.444454], [1.8304, 1.056782, 10.188142]]}, "relaxed": {"symbols": ["Se", "Pt", "Te"], "cell": [[3.832608, 0.0, 0.0], [-1.916304, 3.319136, 0.0], [0.0, 0.0, 16.727501]], "positions": [[-0.0, 2.212757, 7.0], [-0.0, 0.0, 8.309944], [1.916304, 1.106379, 9.727501]]}}, "alignment": "type I, with both carriers lowest in PtTeSe", "barriers_from_first_into_second_eV": {"electron": -0.422, "hole": -0.511}, "stack": {"principal_strains": [[-0.0028, -0.0028], [0.0028, 0.0028]], "spacing_A": 3.363, "rigid_binding_meV_per_A2": 16.15, "rise_of_second_sheet_by_the_dipole_eV": 0.042, "before_relaxing": {"symbols": ["S", "Mo", "S", "S", "Mo", "S", "S", "Mo", "S", "S", "W", "S", "S", "Mo", "S", "S", "Mo", "S", "S", "Mo", "S", "S", "W", "S", "S", "Mo", "S", "S", "Mo", "S", "S", "Mo", "S", "S", "W", "S", "S", "Mo", "S", "S", "Mo", "S", "S", "Mo", "S", "S", "W", "S", "S", "Mo", "S", "S", "Mo", "S", "S", "Mo", "S", "S", "W", "S", "S", "Mo", "S", "S", "Mo", "S", "S", "Mo", "S", "S", "W", "S", "S", "Mo", "S", "S", "Mo", "S", "S", "Mo", "S", "S", "W", "S", "Se", "Pt", "Te", "Se", "Pt", "Te", "Se", "Pt", "Te", "Se", "Pt", "Te", "Se", "Pt", "Te", "Se", "Pt", "Te", "Se", "Pt", "Te", "Se", "Pt", "Te", "Se", "Pt", "Te", "Se", "Pt", "Te", "Se", "Pt", "Te", "Se", "Pt", "Te", "Se", "Pt", "Te", "Se", "Pt", "Te", "Se", "Pt", "Te", "Se", "Pt", "Te", "Se", "Pt", "Te", "Se", "Pt", "Te", "Se", "Pt", "Te"], "cell": [[16.752863, 0.0, 0.0], [8.376433, 14.508405, 0.0], [0.0, 0.0, 23.182437]], "positions": [[15.555312, 11.051371, 7.001207], [20.337416, 10.362117, 8.557968], [15.555312, 11.051371, 10.114729], [18.547814, 10.017708, 7.0], [17.354745, 11.395345, 8.557968], [18.547814, 10.017708, 10.115936], [13.165722, 8.981925, 7.001207], [17.95128, 8.295664, 8.557968], [13.165722, 8.981925, 10.114729], [16.152709, 7.947202, 7.001207], [14.957914, 9.326832, 8.557968], [16.152709, 7.947202, 10.114729], [21.538477, 8.978741, 7.001207], [9.567718, 8.289488, 8.557968], [21.538477, 8.978741, 10.114729], [7.778116, 7.945079, 7.0], [6.585048, 9.322715, 8.557968], [7.778116, 7.945079, 10.115936], [19.148887, 6.909295, 7.001207], [7.181583, 6.223034, 8.557968], [19.148887, 6.909295, 10.114729], [5.383012, 5.874572, 7.001207], [4.188217, 7.254203, 8.557968], [5.383012, 5.874572, 10.114729], [10.768779, 6.906112, 7.001207], [15.550883, 6.216859, 8.557968], [10.768779, 6.906112, 10.114729], [13.761281, 5.872449, 7.0], [12.568213, 7.250086, 8.557968], [13.761281, 5.872449, 10.115936], [8.379189, 4.836666, 7.001207], [13.164748, 4.150405, 8.557968], [8.379189, 4.836666, 10.114729], [11.366177, 3.801943, 7.001207], [10.171382, 5.181574, 8.557968], [11.366177, 3.801943, 10.114729], [16.751944, 4.833483, 7.001207], [4.781186, 4.144229, 8.557968], [16.751944, 4.833483, 10.114729], [2.991584, 3.79982, 7.0], [18.551378, 5.177457, 8.557968], [2.991584, 3.79982, 10.115936], [14.362354, 2.764037, 7.001207], [2.39505, 2.077775, 8.557968], [14.362354, 2.764037, 10.114729], [17.349342, 1.729314, 7.001207], [16.154547, 3.108944, 8.557968], [17.349342, 1.729314, 10.114729], [5.982247, 2.760853, 7.001207], [10.764351, 2.0716, 8.557968], [5.982247, 2.760853, 10.114729], [8.974749, 1.727191, 7.0], [7.78168, 3.104827, 8.557968], [8.974749, 1.727191, 10.115936], [3.592657, 0.691407, 7.001207], [8.378215, 0.005146, 8.557968], [3.592657, 0.691407, 10.114729], [14.956077, 14.16509, 7.001207], [5.384849, 1.036315, 8.557968], [14.956077, 14.16509, 10.114729], [11.965412, 0.688224, 7.001207], [25.123948, 14.507376, 8.557968], [11.965412, 0.688224, 10.114729], [23.334346, 14.162967, 7.0], [13.764845, 1.032198, 8.557968], [23.334346, 14.162967, 10.115936], [17.952254, 13.127183, 7.001207], [22.737813, 12.440922, 8.557968], [17.952254, 13.127183, 10.114729], [20.939242, 12.092461, 7.001207], [19.744447, 13.472091, 8.557968], [20.939242, 12.092461, 10.114729], [9.572147, 13.124, 7.001207], [14.354251, 12.434747, 8.557968], [9.572147, 13.124, 10.114729], [12.564649, 12.090337, 7.0], [11.37158, 13.467974, 8.557968], [12.564649, 12.090337, 10.115936], [7.182557, 11.054554, 7.001207], [11.968115, 10.368293, 8.557968], [7.182557, 11.054554, 10.114729], [10.169544, 10.019831, 7.001207], [8.974749, 11.399462, 8.557968], [10.169544, 10.019831, 10.114729], [20.589782, 11.369471, 13.454936], [21.912377, 13.151205, 14.76488], [19.708053, 13.405738, 16.182437], [20.148917, 7.55147, 13.454936], [21.471512, 9.333203, 14.76488], [19.267187, 9.587737, 16.182437], [17.062864, 9.842271, 13.454936], [18.385458, 11.624004, 14.76488], [16.181134, 11.878537, 16.182437], [16.621999, 6.024269, 13.454936], [17.944593, 7.806003, 14.76488], [15.740269, 8.060536, 16.182437], [16.181134, 2.206268, 13.454936], [17.503728, 3.988001, 14.76488], [15.299404, 4.242535, 16.182437], [13.97681, 12.133071, 13.454936], [15.299405, 13.914805, 14.76488], [13.09508, 14.169338, 16.182437], [13.535945, 8.31507, 13.454936], [14.85854, 10.096804, 14.76488], [12.654215, 10.351337, 16.182437], [13.09508, 4.497069, 13.454936], [14.417674, 6.278802, 14.76488], [12.21335, 6.533335, 16.182437], [12.654215, 0.679067, 13.454936], [13.976809, 2.460801, 14.76488], [11.772485, 2.715334, 16.182437], [10.449892, 10.605871, 13.454936], [11.772486, 12.387605, 14.76488], [9.568162, 12.642138, 16.182437], [10.009027, 6.787869, 13.454936], [11.331621, 8.569603, 14.76488], [9.127297, 8.824136, 16.182437], [9.568161, 2.969868, 13.454936], [10.890756, 4.751602, 14.76488], [8.686432, 5.006135, 16.182437], [17.503729, 13.660272, 13.454936], [10.449891, 0.9336, 14.76488], [8.245566, 1.188133, 16.182437], [6.922973, 9.07867, 13.454936], [8.245567, 10.860404, 14.76488], [22.794106, 11.114937, 16.182437], [6.482108, 5.260669, 13.454936], [7.804702, 7.042403, 14.76488], [5.600378, 7.296936, 16.182437], [6.041243, 1.442667, 13.454936], [7.363837, 3.224401, 14.76488], [5.159513, 3.478934, 16.182437], [2.955189, 3.733468, 13.454936], [4.277784, 5.515202, 14.76488], [18.826322, 5.769735, 16.182437], [10.890757, 14.423872, 13.454936], [3.836919, 1.697201, 14.76488], [1.632594, 1.951734, 16.182437], [24.116701, 12.896672, 13.454936], [0.31, 0.17, 14.76488], [14.858539, 0.424533, 16.182437]]}, "relaxed": {"symbols": ["S", "Mo", "S", "S", "Mo", "S", "S", "Mo", "S", "S", "W", "S", "S", "Mo", "S", "S", "Mo", "S", "S", "Mo", "S", "S", "W", "S", "S", "Mo", "S", "S", "Mo", "S", "S", "Mo", "S", "S", "W", "S", "S", "Mo", "S", "S", "Mo", "S", "S", "Mo", "S", "S", "W", "S", "S", "Mo", "S", "S", "Mo", "S", "S", "Mo", "S", "S", "W", "S", "S", "Mo", "S", "S", "Mo", "S", "S", "Mo", "S", "S", "W", "S", "S", "Mo", "S", "S", "Mo", "S", "S", "Mo", "S", "S", "W", "S", "Se", "Pt", "Te", "Se", "Pt", "Te", "Se", "Pt", "Te", "Se", "Pt", "Te", "Se", "Pt", "Te", "Se", "Pt", "Te", "Se", "Pt", "Te", "Se", "Pt", "Te", "Se", "Pt", "Te", "Se", "Pt", "Te", "Se", "Pt", "Te", "Se", "Pt", "Te", "Se", "Pt", "Te", "Se", "Pt", "Te", "Se", "Pt", "Te", "Se", "Pt", "Te", "Se", "Pt", "Te", "Se", "Pt", "Te", "Se", "Pt", "Te"], "cell": [[16.752863, 0.0, 0.0], [8.376433, 14.508405, 0.0], [0.0, 0.0, 23.20667]], "positions": [[15.555731, 11.051089, 7.005423], [20.338304, 10.362564, 8.564611], [15.554863, 11.052167, 10.129716], [18.547386, 10.017106, 7.003503], [17.355055, 11.39354, 8.563781], [18.551292, 10.018469, 10.129025], [13.16593, 8.98183, 7.002835], [17.950696, 8.295966, 8.566294], [13.161308, 8.986127, 10.117799], [16.153208, 7.948012, 7.005761], [14.95799, 9.327298, 8.566056], [16.152073, 7.946977, 10.130037], [21.538601, 8.978364, 7.005972], [9.567551, 8.287281, 8.560581], [21.538977, 8.980037, 10.131566], [7.777631, 7.945068, 7.003402], [6.585425, 9.322008, 8.566811], [7.779718, 7.94233, 10.128867], [19.148878, 6.910164, 7.004365], [7.181038, 6.222471, 8.565759], [19.145212, 6.906415, 10.123792], [5.382519, 5.875807, 7.004626], [4.186708, 7.255203, 8.566421], [5.378165, 5.876946, 10.12524], [10.769912, 6.905631, 7.002755], [15.551604, 6.216986, 8.565785], [10.775478, 6.908195, 10.117831], [13.761833, 5.872657, 7.003533], [12.570082, 7.250829, 8.561164], [13.76312, 5.874886, 10.130043], [8.378542, 4.836331, 7.00527], [13.164814, 4.151001, 8.566828], [8.379791, 4.837149, 10.128974], [11.36698, 3.801475, 7.005458], [10.172081, 5.181242, 8.565626], [11.367324, 3.801496, 10.129697], [16.751302, 4.8335, 7.00396], [4.781813, 4.145472, 8.560945], [16.752726, 4.828415, 10.123782], [2.992065, 3.799307, 7.0], [18.550475, 5.176954, 8.560116], [2.992719, 3.800039, 10.112428], [14.360778, 2.764045, 7.005772], [2.395885, 2.077049, 8.561072], [14.359811, 2.764049, 10.131094], [17.348913, 1.727746, 7.004131], [16.154082, 3.106692, 8.565462], [17.353712, 1.727526, 10.124777], [5.982228, 2.760814, 7.00469], [10.762365, 2.072509, 8.563229], [5.981341, 2.764494, 10.125497], [8.97371, 1.726689, 7.003143], [7.781765, 3.104739, 8.56613], [8.973314, 1.722228, 10.127592], [3.593176, 0.691888, 7.004722], [8.378031, 0.00378, 8.563834], [3.596778, 0.694777, 10.126244], [14.956623, 14.164771, 7.005622], [5.386458, 1.036843, 8.566224], [14.957282, 14.16301, 10.130891], [11.965532, 0.690269, 7.002514], [25.123883, 14.506991, 8.566303], [11.96021, 0.690073, 10.116703], [23.335272, 14.163384, 7.003461], [13.763926, 1.032888, 8.564256], [23.332113, 14.166231, 10.128729], [17.950908, 13.126938, 7.002401], [22.739749, 12.441876, 8.563874], [17.954401, 13.123442, 10.116833], [20.940639, 12.091689, 7.002708], [19.74461, 13.472357, 8.559027], [20.942314, 12.096698, 10.118079], [9.571392, 13.124682, 7.005502], [14.353877, 12.434343, 8.566434], [9.571875, 13.123562, 10.129772], [12.564445, 12.091284, 7.003098], [11.370869, 13.469158, 8.565742], [12.56086, 12.090768, 10.127581], [7.183145, 11.053437, 7.005462], [11.966353, 10.369156, 8.560338], [7.182622, 11.052495, 10.129388], [10.168165, 10.019308, 7.002608], [8.974158, 11.399401, 8.565531], [10.167301, 10.013636, 10.116169], [20.586962, 11.362697, 13.491348], [21.913943, 13.151016, 14.791117], [19.707872, 13.405624, 16.203222], [20.154043, 7.555748, 13.48685], [21.471028, 9.333324, 14.7944], [19.266897, 9.588142, 16.204142], [17.059247, 9.842405, 13.484191], [18.384906, 11.623191, 14.790512], [16.180522, 11.877972, 16.204864], [16.621961, 6.028105, 13.487057], [17.943488, 7.807293, 14.789342], [15.740668, 8.060547, 16.20343], [16.176237, 2.208337, 13.486357], [17.503494, 3.988853, 14.791029], [15.299759, 4.241845, 16.206101], [13.978605, 12.134662, 13.485537], [15.298921, 13.915252, 14.793605], [13.094927, 14.170328, 16.20667], [13.539103, 8.307873, 13.491347], [14.858029, 10.097141, 14.790465], [12.653417, 10.351204, 16.203987], [13.095987, 4.494896, 13.484395], [14.417456, 6.278668, 14.792376], [12.213851, 6.533574, 16.204266], [12.661148, 0.678861, 13.492204], [13.978933, 2.460019, 14.793149], [11.772563, 2.716212, 16.204824], [10.453259, 10.612703, 13.492581], [11.772791, 12.388332, 14.792223], [9.567762, 12.64253, 16.203093], [10.001342, 6.786969, 13.491357], [11.330614, 8.569123, 14.79108], [9.127322, 8.823675, 16.20418], [9.570991, 2.97338, 13.485524], [10.890957, 4.750039, 14.790736], [8.686035, 5.00569, 16.20314], [17.498723, 13.665086, 13.492711], [10.449218, 0.934328, 14.790624], [8.246094, 1.187969, 16.204165], [6.920398, 9.080355, 13.485141], [8.245191, 10.860553, 14.790484], [22.795677, 11.115037, 16.205502], [6.484844, 5.25855, 13.486777], [7.80469, 7.042592, 14.792201], [5.59966, 7.296522, 16.205976], [6.042038, 1.437836, 13.485072], [7.364565, 3.224632, 14.788863], [5.16031, 3.479153, 16.203532], [2.954833, 3.732718, 13.496802], [4.278105, 5.515626, 14.791122], [18.825882, 5.770406, 16.203429], [10.8891, 14.42385, 13.486639], [3.837474, 1.697892, 14.792239], [1.632405, 1.951417, 16.20349], [24.118878, 12.893963, 13.484474], [0.310393, 0.169719, 14.78869], [14.858279, 0.423706, 16.203926]]}}, "run_times": ["r²SCAN+rVV10 relaxation of a free sheet in VASP, on 5×5 k-points (12 atoms): 1,232 s on 16 vCPUs (AMD EPYC).", "r²SCAN and HSE06 bands of a free sheet in VASP, on 6×6 k-points (12 atoms): 206 s on 60 vCPUs (Intel Xeon).", "r²SCAN bands of a free sheet with spin–orbit coupling in VASP, on 6×6 k-points (12 atoms): 203 s on 60 vCPUs (Intel Xeon).", "r²SCAN+rVV10 relaxation of a free sheet in VASP, on 8×8 k-points (3 atoms): 278 s on 16 vCPUs (AMD EPYC).", "r²SCAN and HSE06 bands of a free sheet in VASP, on 12×12 k-points (3 atoms): 87 s on 16 vCPUs (Intel Xeon).", "r²SCAN bands of a free sheet with spin–orbit coupling in VASP, on 24×24 k-points (3 atoms): 518 s on 16 vCPUs (AMD EPYC).", "r²SCAN+rVV10 search for the stack's spacing in VASP, on 2×2 k-points (141 atoms): 3,142 s on 60 vCPUs (Intel Xeon).", "r²SCAN+rVV10 relaxation of the stack in VASP, on 2×2 k-points (141 atoms): 6,295 s on 60 vCPUs (Intel Xeon).", "r²SCAN+rVV10 energy and dipole of the stack in VASP, on 2×2 k-points (141 atoms): 3,096 s on 60 vCPUs (Intel Xeon).", "r²SCAN+rVV10 energy and dipole of the stack's lower sheet in VASP, on 2×2 k-points (84 atoms): 5,039 s on 60 vCPUs (AMD EPYC).", "r²SCAN+rVV10 energy and dipole of the stack's upper sheet in VASP, on 2×2 k-points (57 atoms): 1,163 s on 60 vCPUs (AMD EPYC)."]}